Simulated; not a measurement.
{"formula": "MnRuPdAl", "space_group": "F-43m", "property": "plasma frequency and Fermi velocity", "method": {"name": "r²SCAN", "program": "The DFT code and BoltzTraP2 26.3.1", "known_error": "In our tests on 28 metals, its plasma frequencies missed the measured ones by 13% in the median and were mostly too high, most of all in the magnets Fe and FeSn, at 1.7 and 2.6 times the measured."}, "notes": ["BoltzTraP2 interpolated the bands from 512 irreducible k-points. The sums over the Fermi surface are at 300 K, without spin–orbit coupling, averaged over magnetic domains. The plasma frequency is Drude's, unscreened. All electrons are taken to have one mean free path λ, which isn't calculated. Correlations that make electrons heavier are left out.", "These are the figures of the magnetic order that is given, and can change much with that order.", "The remaining notes are on the crystal's structure and ground state.", "r²SCAN can give a metal moments that are too large, or that the real one lacks, and can choose the wrong order."], "caution": "The crystal's structure or ground state is in some doubt; see the notes after the results.", "values": {"plasma_frequency_eV": 3.58, "rms_fermi_velocity_1e5_m_per_s": 3.48, "resistivity_times_mean_free_path_1e-16_ohm_m2": 14.5}, "structure": {"cell": {"a": 6.052}, "sites": [["Mn", "4a", 0, 0, 0], ["Ru", "4c", 0.25, 0.25, 0.25], ["Pd", "4d", 0.75, 0.75, 0.75], ["Al", "4b", 0.5, 0.5, 0.5]], "relaxed_in": "r²SCAN", "starting_structure": "a calculated one from the Alexandria database"}, "ground_state": {"method": "r²SCAN", "program": "dft", "energy_above_hull_meV_per_atom": 76, "magnetic_order": "antiferromagnetic"}, "notes_on_the_results": {"notes": ["On their own k-mesh, these sums have 0.56 states per eV and atom at the Fermi level.", "The remaining notes are on the crystal's structure and ground state.", "In its magnetic order, a distortion shifts atoms by up to 0.01 Å, which is averaged out in the structure that is given."]}, "run_times": {"this_property": ["r²SCAN single point with band energies, 5 runs (8 atoms, 864 k-points, spin-polarised): from 15 s (bands at 98 k-points) to 25 s (bands at 320 k-points) on 16 vCPUs (AMD EPYC), summing to 1.7 min.", "BoltzTraP2, band interpolation and Boltzmann transport, 3 runs (8 atoms, 8 bands): from 6 s (98 irreducible k-points) to 7 s (512 irreducible k-points) on 4 vCPUs (AMD EPYC), summing to 19 s.", "Together these used 29 vCPU-minutes."]}}